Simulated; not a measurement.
{"step": "CH3N(CH2)CHC(CH2)O* → CH3NCHC(CH2)O* + CH2*", "face": "δ-Ni₂Si(100)", "about": "Part of a network of reactions for the thermal atomic layer deposition of Ni2Si on itself. The slab was cut from the crystal at rev-vdW-DF2's lattice (a = 5.016, b = 3.715, c = 7.040 Å), and is 6.9 Å thick, with its lowest 44% of atoms held and Ni outermost. In rev-vdW-DF2 it had the lowest surface energy, by only 1 to 3%, of 57 endings of 9 low-index faces that aren't polar, each in its smallest cell, at chemical potentials midway between those of the film's equilibria with its two neighbouring solids. In rev-vdW-DF2's tests of this slab with Cl, CO and an adatom, a finer k-mesh than the energies' moved an energy of adsorption by up to 0.007 eV (0.5%), a wider cell (where the site was the same) by 0.009 eV (0.7%), and more held layers by 0.07 eV (5.0%), where the percentages are of those energies' mean size. The film is taken to be this form of the crystal, though it may grow in another, or be amorphous.", "method": "Plane-wave PAW DFT in our DFT code. rev-vdW-DF2 made the structures and vibrations, from starts that learned potentials proposed, and r²SCAN+rVV10, optB88-vdW and RPBE are single points on those structures. optB88-vdW is close kin to rev-vdW-DF2, so their agreement shows little, and RPBE has no dispersion, so it binds large fragments too weakly. A star marks what is adsorbed. Each fragment is alone in its cell on a clean face, where a film that grows is crowded and rough. Energies are electronic, with no zero-point energy unless they say so. The slab is Ni48Si24, with its lowest 32 atoms held, in a cell of 1.05 nm² by 25 Å, with a dipole correction. Its k-mesh is 2×2 shifted for structures and 3×3 for energies, which are extrapolated from a Gaussian smearing of 0.2 eV. Each energy had a search for lower electronic states. rev-vdW-DF2's also tested for a magnet, and the other methods have spin only where it found one. Wavenumbers are with the slab held still, so by the reduced mass the stretch of a bond to one of its atoms is too low, by up to about half where that atom is much the lighter. Reactants and products are each at their lowest found, and apart, from runs that aren't among those timed here. Atoms count as bonded within 1.22 times the sum of their covalent radii plus 0.1 Å, and hollows of different stacking aren't told apart.", "search": "The learned potential PET-MAD began 18 scans and 40 guesses with the bonds half made, and refined the lowest, which it also tried at 24 other places. Another learned potential climbed from 32 copies of the lowest tops. DFT tried 3 of the lowest paths, and a lower one may exist. Moves between sites and conformers are taken to be faster than the step. One calculator jumped between all these structures, which is the likely cause of any warning on its trajectory's energy.", "known_errors": ["Against 15 barriers of small molecules on Ru, Rh, Ir and NiAl, derived from measurements (three are those of functionals that match molecular beams, one of them RPBE), the mean absolute error was 0.41 eV (46% of the mean size) in rev-vdW-DF2, 0.50 (55%) in r²SCAN+rVV10, 0.35 (39%) in optB88-vdW and 0.16 (18%) in RPBE. On average rev-vdW-DF2 put the 7 from the gas 0.56 eV (77%) too low, the 5 splittings on the surface 0.29 eV (31%) too low and the 3 recombinations 0.28 eV (22%) too high. In rev-vdW-DF2, 29 differences between them of over 0.2 eV (0.87 on average) were 58% off, and 86% had the right sign. So rev-vdW-DF2 missed our pass mark (0.2 eV and 25%, with differences under 50% off and 85% right in sign). RPBE met it. Trends between faces are barely tested. No measured case had a halogen, a precursor or a large ligand, or was on Mo or a silicide.", "A random 162 steps were searched again on PET-MAD alone, about three times as hard and from another seed. In rev-vdW-DF2 its top was over 0.1 eV lower (about 14% of a typical barrier) in 24, and that much higher in 11. Only 10 of the lower ones were converged saddles that lead to the products, and those were at most 0.5 eV lower.", "As a test of the program alone, VASP made r²SCAN+rVV10 single points on the same structures for 1099 steps of smaller fragments without spin. Its barriers differed from our DFT code's by a mean 0.004 eV (0.6% of their mean size), and by at most 0.03."], "outcome": "The top is a saddle that was converged on DFT's forces, with a negative curvature along its mode. DFT relaxations from its two sides gave the structures before and after it. Those could stop at 0.05 eV/Å, so either may be a shelf and no true minimum.", "top_above_the_reactants_eV": {"rev-vdW-DF2": 1.1, "r²SCAN+rVV10": 1.11, "optB88-vdW": 1.13, "RPBE": 1.14, "range": "0.04 eV, 4% of their mean size (0.03 eV without RPBE)"}, "reaction_energy_eV": {"rev-vdW-DF2": -0.12, "r²SCAN+rVV10": -0.27, "optB88-vdW": -0.09, "RPBE": -0.08, "range": "0.19 eV, 136% of their mean size (0.18 eV without RPBE)", "signs": "agree"}, "rates": {"about": "By transition-state theory, at kT/h over the highest in free energy of the top and the two sides, with no tunnelling, diffusion or count of equivalent paths. Where two fragments meet, a constant is per site, and is to be multiplied by both coverages. The adsorbate's atoms vibrate harmonically on a rigid slab, with imaginary modes and those under 50 cm⁻¹ raised to that, which understates the entropy of what is loosely bound.", "°C": [200, 300, 400], "forward": {"rev-vdW-DF2_zero_point_change_to_the_top_eV": -0.09, "rev-vdW-DF2_prefactor_over_the_top_at_300_°C_per_s": "9.9e+12", "log10_rate_constant_per_s": {"rev-vdW-DF2": [2.1, 4.0, 5.4], "r²SCAN+rVV10": [2.0, 4.0, 5.4], "optB88-vdW": [1.8, 3.8, 5.2], "RPBE": [1.6, 3.7, 5.1], "range": [0.5, 0.3, 0.3], "range_without_RPBE": [0.3, 0.2, 0.2]}}, "backward": {"rev-vdW-DF2_zero_point_change_to_the_top_eV": 0.02, "rev-vdW-DF2_prefactor_over_the_top_at_300_°C_per_s": "1.2e+13", "log10_rate_constant_per_s": {"rev-vdW-DF2": [-0.2, 2.1, 3.7], "r²SCAN+rVV10": [-1.8, 0.8, 2.6], "optB88-vdW": [-0.2, 2.1, 3.8], "RPBE": [-0.2, 2.2, 3.8], "range": [1.6, 1.4, 1.2], "range_without_RPBE": [1.6, 1.3, 1.2]}}}, "in_rev-vdW-DF2": {"apart": {"CH3N(CH2)CHC(CH2)O*": "C to 1 Ni (×3); O to 1 Si", "CH2*": "C to 1 Ni and 1 Si", "CH3NCHC(CH2)O*": "C to 1 Ni (×3); O to 1 Si; N to 1 Ni and 1 Si"}, "along_the_path": {"before": {"eV_against_the_top_on_the_structures_mesh": -0.97, "parting_N8–C9_Å": 1.42, "bonded": "C to 1 Ni (×3); O to 1 Si"}, "top": {"eV_against_the_top_on_the_structures_mesh": 0.0, "parting_N8–C9_Å": 1.98, "bonded": "C to 1 Ni (×2); O to 1 Si; N to 1 Ni; C to 1 Ni and 1 Si"}, "after": {"eV_against_the_top_on_the_structures_mesh": -0.57, "parting_N8–C9_Å": 2.71, "bonded": "C to 1 Ni (×2); O to 1 Si; N to 1 Ni; C to 1 Ni and 1 Si"}}, "at_the_top": {"bonds_to_the_slab_Å": {"C1–Ni(s)": [2.04], "C4–Ni(s)": [2.02], "O5–Si(s)": [1.77], "N8–Ni(s)": [1.91], "C9–Si(s)": [1.93], "C9–Ni(s)": [2.09]}, "own_bonds_Å": {"C1–C4": 1.42, "C4–O5": 1.39, "C4–C6": 1.44, "C6–N8": 1.35, "N8–C12": 1.47}, "bader_charge_e": -1.43, "bader_charges_e": {"C1": -0.12, "C4": 0.44, "O5": -1.27, "C6": 0.46, "N8": -0.99, "C9": -0.63, "C12": 0.32}, "work_function_eV": {"clean": 4.95, "with_it": 3.91}, "d_band_centre_of_the_bonded_atoms_when_clean_eV": -1.33, "largest_move_of_a_slab_atom_Å": 0.27, "wavenumbers_cm-1": "414i 81 107 143 161 197 239 254 293 309 346 374 426 499 510 558 627 680 712 770 837 862 898 938 982 1046 1077 1106 1246 1262 1297 1310 1381 1426 1434 1439 1456 2919 2986 3005 3010 3035 3040 3111 3126", "structure_Å": "C1 0.00 0.00 1.90; H2 -1.09 0.04 1.89; H3 0.50 0.77 2.49; C4 0.63 -1.26 1.70; O5 -0.15 -2.29 1.21; C6 1.98 -1.43 2.17; H7 2.29 -0.69 2.91; N8 2.91 -2.36 1.90; C9 2.22 -4.09 1.20; H10 1.25 -3.88 1.65; H11 2.85 -4.79 1.77; C12 3.98 -2.51 2.89; H13 3.57 -2.77 3.88; H14 4.54 -1.56 2.96; H15 4.67 -3.29 2.57; Ni(s) 0.89 -0.10 0.07; Si(s) -0.60 -2.04 -0.48; Ni(s) 3.43 -2.78 0.11; Si(s) 1.95 -4.45 -0.67"}}, "run_times": ["a search for a fragment's poses with the learned potential PET-MAD (87 atoms): 691 s on 16 vCPUs (AMD EPYC).", "a search for a step's saddles with the learned potential PET-MAD (87 atoms): 1,324 s on 16 vCPUs (AMD EPYC).", "rev-vdW-DF2 search for a saddle and its ends in our DFT code, with the learned potential PET-MAD choosing the steps (87 atoms): 1,186 s on 16 vCPUs (AMD EPYC).", "rev-vdW-DF2 relaxation of a slab in our DFT code (72 atoms): 23 s on 16 vCPUs (AMD EPYC).", "rev-vdW-DF2 single point on a slab in our DFT code, with a search for lower electronic states, 3 runs (72 to 87 atoms): 17 to 509 s each on 16 vCPUs (AMD EPYC, Intel Xeon).", "r²SCAN+rVV10 single point on a slab in our DFT code, with a search for lower electronic states, 2 runs (72 to 87 atoms): 100 to 453 s each on 16 vCPUs (AMD EPYC, Intel Xeon).", "optB88-vdW single point on a slab in our DFT code, with a search for lower electronic states, 2 runs (72 to 87 atoms): 37 to 60 s each on 16 vCPUs (AMD EPYC).", "RPBE single point on a slab in our DFT code, with a search for lower electronic states, 2 runs (72 to 87 atoms): 30 to 118 s each on 16 vCPUs (AMD EPYC, Intel Xeon).", "searches for saddles and their ends with a learned potential, and not DFT (87 atoms): 9 s on one shared H100.", "rev-vdW-DF2 force constants of an adsorbate by finite differences in our DFT code, 3 runs (87 atoms): 673 to 926 s each on 16 vCPUs (AMD EPYC)."]}